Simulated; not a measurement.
{"formula": "LiRhTiO4", "space_group": "Imma", "property": "phonon spectrum", "method": {"name": "harmonic phonons by finite displacements in r²SCAN", "program": "Our DFT code for the forces and phonopy 4.13 for the interpolation, with our own scripts for the force constants and sums", "known_error": "In our tests of r²SCAN, 11 of 136 crystals with a measured structure had an imaginary mode, and in 7 crystals whose lowest mode was at 20i to 73i cm⁻¹, VASP's lay within 9 cm⁻¹ of it."}, "notes": ["The force constants are from frozen waves at 5 distinct wavevectors, on a superlattice that is at least 11 Å across.", "The LO–TO splitting is from Born charges and ε∞ found by perturbation theory in our DFT code with r²SCAN.", "The optical frequencies at Γ are without the shift of the longitudinal modes.", "The zone's boundary is listed only where a wave doubles the cell.", "The dispersion's lines are in the reciprocal axes of the conventional cell, and run from Γ up to the wave that doubles the primitive cell. A point with * is interpolated, which is least sure for the lowest branches, and can make a real mode imaginary. At ζ = 0 the longitudinal modes have their shift for that direction.", "A negative frequency is an imaginary one.", "Wavevectors q are in the reciprocal axes of the conventional cell.", "The remaining notes are on the crystal's structure and ground state.", "In our tests on compounds of Rh, Ir, Pd, Pt or Au with oxygen or a halogen, the gap in r²SCAN was typically 30 to 50% narrower than HSE06's, which may itself be too wide."], "caution": "Some of these results are doubtful; see the notes after them.", "values": {"has_imaginary_modes": true, "most_imaginary_frequency_cm-1": -129, "most_imaginary_at": "q = (0, 1/2, 1/2)", "highest_frequency_cm-1": 683, "optical_frequencies_at_gamma_cm-1": [-127, -112, -87, 98, 154, 159, 175, 278, 303, 340, 362, 376, 376, 385, 387, 403, 408, 413, 413, 426, 434, 453, 458, 459, 478, 480, 484, 498, 502, 505, 508, 549, 561, 569, 569, 578, 592, 595, 613], "highest_longitudinal_frequency_at_gamma_cm-1": 683, "frequencies_at_zone_boundary_cm-1": {"q = (0, 1/2, 1/2)": [-129, -90, 41, 82, 93, 130, 148, 153, 179, 216, 216, 257, 326, 363, 364, 375, 380, 383, 391, 406, 414, 417, 417, 430, 445, 471, 481, 495, 509, 510, 518, 519, 534, 535, 546, 552, 560, 573, 589, 593, 628, 645], "q = (0, 0, 1)": [-99, -90, 82, 113, 127, 142, 168, 181, 181, 212, 234, 300, 349, 350, 359, 373, 381, 403, 403, 415, 418, 420, 422, 464, 466, 479, 486, 495, 498, 502, 505, 511, 533, 534, 543, 555, 568, 569, 596, 604, 614, 620], "q = (1/2, 0, 1/2)": [-61, 63, 84, 88, 98, 145, 157, 167, 203, 264, 287, 288, 368, 373, 375, 376, 382, 382, 384, 404, 422, 422, 428, 444, 473, 475, 476, 476, 481, 492, 510, 511, 516, 539, 541, 547, 548, 567, 586, 598, 627, 671], "q = (1/2, 1/2, 0)": [91, 91, 108, 108, 120, 120, 182, 182, 201, 201, 262, 262, 345, 345, 371, 371, 393, 393, 408, 408, 408, 408, 431, 431, 442, 442, 490, 490, 507, 507, 522, 522, 541, 541, 559, 559, 572, 572, 581, 581, 609, 609]}, "dispersion_cm-1": {"(ζ, 0, 0)": {"ζ = 0": [-112, -87, 0, 0, 0, 69, 138, 154, 159, 175, 278, 340, 359, 362, 376, 377, 387, 397, 403, 408, 413, 426, 434, 453, 458, 459, 478, 480, 484, 498, 502, 505, 508, 549, 561, 566, 569, 578, 592, 595, 613, 670], "ζ = 1/2*": [54, 85, 87, 93, 125, 150, 157, 171, 195, 253, 286, 295, 356, 358, 360, 380, 387, 395, 397, 409, 420, 424, 429, 437, 445, 463, 477, 491, 491, 497, 512, 515, 522, 532, 545, 547, 555, 585, 592, 604, 604, 662], "ζ = 1": [-99, -90, 82, 113, 127, 142, 168, 181, 181, 212, 234, 300, 349, 350, 359, 373, 381, 403, 403, 415, 418, 420, 422, 464, 466, 479, 486, 495, 498, 502, 505, 511, 533, 534, 543, 555, 568, 569, 596, 604, 614, 620]}, "(0, ζ, 0)": {"ζ = 0": [-127, -112, 0, 0, 0, 65, 98, 154, 167, 175, 278, 303, 340, 362, 376, 377, 385, 388, 403, 408, 413, 426, 434, 452, 453, 458, 459, 478, 480, 484, 498, 505, 508, 534, 561, 569, 569, 578, 592, 595, 613, 646], "ζ = 1/2*": [-109, -107, 87, 99, 120, 140, 145, 155, 182, 202, 203, 267, 325, 364, 368, 369, 374, 382, 401, 404, 416, 421, 424, 434, 441, 465, 489, 494, 505, 510, 514, 518, 532, 537, 548, 553, 564, 567, 597, 603, 614, 630], "ζ = 1": [-99, -90, 82, 113, 127, 142, 168, 181, 181, 212, 234, 300, 349, 350, 359, 373, 381, 403, 403, 415, 418, 420, 422, 464, 466, 479, 486, 495, 498, 502, 505, 511, 533, 534, 543, 555, 568, 569, 596, 604, 614, 620]}, "(0, 0, ζ)": {"ζ = 0": [-127, -112, -87, 0, 0, 0, 98, 159, 175, 254, 281, 303, 344, 362, 376, 377, 385, 387, 403, 413, 413, 418, 426, 453, 458, 459, 478, 480, 483, 498, 502, 505, 508, 522, 549, 561, 569, 569, 591, 595, 613, 683], "ζ = 1/2*": [-114, -113, -24, 76, 89, 108, 115, 152, 191, 212, 266, 289, 346, 350, 354, 387, 390, 395, 400, 411, 417, 427, 445, 453, 463, 474, 474, 485, 489, 502, 505, 508, 514, 522, 534, 554, 568, 580, 596, 599, 617, 664], "ζ = 1": [-99, -90, 82, 113, 127, 142, 168, 181, 181, 212, 234, 300, 349, 350, 359, 373, 381, 403, 403, 415, 418, 420, 422, 464, 466, 479, 486, 495, 498, 502, 505, 511, 533, 534, 543, 555, 568, 569, 596, 604, 614, 620]}}, "density_of_states": {"bin_width_cm-1": 40, "percent_of_modes": [1, 3, 5, 5, 5, 2, 2, 2, 4, 13, 11, 7, 13, 10, 7, 5, 1, 0], "percent_imaginary": 2.9}, "mean_frequency_cm-1": null, "zero_point_energy_meV_per_atom": null, "vibrational_entropy_J_per_K_mol_atoms": null, "isochoric_heat_capacity_J_per_K_mol_atoms": null}, "structure": {"cell": {"a": 5.918, "b": 6.11, "c": 8.186}, "sites": [["Li", "4e", 0, 0.25, 0.6296], ["Rh", "4a", 0, 0, 0], ["Ti", "4c", 0.25, 0.25, 0.25], ["O", "8h", 0, 0.0346, 0.2504], ["O", "8i", 0.2295, 0.25, 0.0106]], "relaxed_in": "r²SCAN", "starting_structure": "a calculated one from the Materials Project"}, "ground_state": {"method": "r²SCAN", "program": "our DFT code", "energy_above_hull_meV_per_atom": 0, "magnetic_order": "none"}, "notes_on_the_results": {"notes": ["There are imaginary modes at 4 of the 5 wavevectors that were calculated. The lowest calculated mode is 129i cm⁻¹ at q = (0, 1/2, 1/2). It has 82% of its kinetic energy on Ti and 10% on O. Ti moves furthest. So the crystal would distort at 0 K, unless zero-point motion prevents it. Heat can make such a structure stable, which harmonic phonons can't show.", "The sums over the modes don't count as values, since they need every mode to be real. With every imaginary mode, which is 2.9% of all, taken as a real one of the same size, the sums over the zone give a mean frequency of 386 cm⁻¹, a zero-point energy of 71.7 meV per atom, and at 298 K an entropy of 17.2 and a heat capacity of 18.4 J/(K·mol of atoms)."]}, "run_times": {"this_property": ["Our DFT code, r²SCAN single point (14 atoms, 6×6×6 k-mesh): 13 s on 4 vCPUs (Intel Xeon).", "Our DFT code, r²SCAN single point, 64 runs: from 10 s (14 atoms, 6×6×6 k-mesh) to 66 s (28 atoms, 108 k-points) on 16 vCPUs (Intel Xeon), summing to 31 min.", "Our DFT code, r²SCAN DFPT permittivity and Born charges with their ground state (14 atoms, 144 k-points, further k-points of its own for the field's response): 23 s on 16 vCPUs (Intel Xeon).", "phonopy, phonon spectrum and thermal properties from given force constants (14 atoms): 10 s on 4 vCPUs (AMD EPYC).", "phonopy, phonon density of states from given force constants (14 atoms): 6 s on 4 vCPUs (AMD EPYC).", "phonopy, phonon dispersion from given force constants (14 atoms): 2 s on 4 vCPUs (AMD EPYC).", "Together these used 8.3 vCPU-hours."]}}